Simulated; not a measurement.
{"formula": "RbSr2NbO5", "space_group": "Immm", "property": "refractive index and optical absorption", "method": {"name": "r²SCAN by independent particles, moved to HSE06's gap, without excitons, local fields, phonons or spin–orbit coupling", "program": "dft", "known_error": "In our tests on 54 crystals with direct gaps over 1.2 eV, it missed the refractive index measured below the gap by 3% on average, while Abbe numbers were about a quarter too high, and absorption near the edge was often only half the measured."}, "notes": ["The onsets share the error of HSE06's gap. In our tests on 35 oxides of early transition metals to which it gave over 4 eV, HSE06's gap was always wider than the measured one, mostly an edge of absorption, by 1.0 eV on average.", "The remaining notes are on the crystal's structure and ground state.", "In a wide-gap oxide of Ti, V, Nb, Ta, Mo or W, the gap in r²SCAN is typically 0 to 15% below the measured edge of absorption, by our tests."], "structure": {"cell": {"a": 4.03, "b": 6.279, "c": 11.45}, "sites": [["Rb", "2a", 0, 0, 0], ["Sr", "4j", 0.5, 0, 0.277], ["Nb", "2c", 0.5, 0.5, 0], ["O", "2d", 0.5, 0, 0.5], ["O", "8l", 0, 0.214, 0.3708]], "relaxed_in": "r²SCAN", "starting_structure": "a guess, made by putting other elements into another crystal's structure, and relaxing or resizing it with learned potentials"}, "values": {"refractive_index_at_long_wavelengths": 1.94, "electronic_permittivity": 3.76, "refractive_index_at_589_nm": 1.99, "refractive_index_at_589_nm_by_polarisation": {"along a": 1.96, "along b": 1.96, "along c": 2.04}, "birefringence_at_long_wavelengths": 0.075, "birefringence_at_589_nm": 0.081, "abbe_number": 28, "onset_of_direct_absorption_at_1_per_μm_eV": 4.86, "onset_above_band_gap_eV": 0.53, "onset_of_direct_absorption_at_10_per_μm_eV": 5.15, "direct_absorption_at_589_nm_per_μm": 0, "efficiency_of_an_ideal_solar_cell_0.5_μm_thick_by_direct_absorption_percent": 0.0}, "ground_state": {"method": "r²SCAN", "program": "dft", "energy_above_hull_meV_per_atom": 6, "magnetic_order": "none"}, "notes_on_the_results": {"notes": ["Every transition is moved up by 1.04 eV, which makes the least direct gap 4.39 eV, as in HSE06. The band gap in HSE06 is 4.33 eV, and without phonons nothing is absorbed between the two.", "The transition across r²SCAN's least direct gap, at Γ, is forbidden or nearly so: its Kane energy 2|p|²/m is under 0.01 eV. The first transition at that point whose mean Kane energy is 1 eV or more lies 0.78 eV higher.", "Direct absorption that is under 1 per μm, but can still matter in a thick piece, begins at the least direct gap of 4.39 eV.", "Some polarisation reaches 1 per μm at 4.84 eV, and at 4.92 eV all of them do, a spread of 0.09 eV. By axis, it is first reached at 4.85 eV along a, 4.92 eV along b and 4.84 eV along c.", "Up to 11 eV, the mean ε₂, smoothed by 0.1 eV, has peaks of 5.3 at 5.9 eV and 4.9 at 10.0 eV."]}, "run_times": {"this_property": ["HSE06 single point with band energies (9 atoms, 45 k-points, bands at 5 k-points): 16 s on 16 vCPUs (Intel Xeon).", "r²SCAN single point with independent-particle optics (9 atoms, 120 k-points, 60-point k-mesh for the optics, 82 bands, k·p interpolation between the k-points): 48 s on 4 vCPUs (Intel Xeon).", "r²SCAN single point with independent-particle optics (9 atoms, 120 k-points, 1 k-point for the optics, 31 empty bands): 15 s on 4 vCPUs (Intel Xeon).", "Together these used 8.5 vCPU-minutes."]}}